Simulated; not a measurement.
{"formula": "Fe2SbAs3", "space_group": "Pm", "property": "Bader charges", "method": {"name": "r²SCAN, with Bader's analysis of the density", "program": "our DFT code", "known_error": "In our tests on over 100 crystals, our DFT code's and VASP's mean charges of an element differed by 0.01 e in the median, and by about 0.3 e at most, in perchlorates, where our DFT code's match a calculation with all the electrons."}, "notes": ["Sites are numbered by element in the order of the structure's list, and are given only where an element's atoms differ by 0.05 e or more.", "A Bader charge is not an oxidation state: in a salt it's usually smaller, and in an alloy it also counts how the atoms share the space.", "Our own script averages the atoms' charges, and gives any maximum of the density on a bond between two like atoms of a non-metal or metalloid to those atoms.", "Electrons between the atoms, as in an electride, count as an atom's unless the density has a maximum there.", "The values leave out spin–orbit coupling.", "The remaining notes are on the crystal's structure and ground state.", "r²SCAN puts the magnetic metals Cr, Fe and Co too low in energy beside many of their compounds, so one that has been made can seem unstable, most of all where that element is among its competing phases.", "r²SCAN can give a metal moments that are too large, or that the real one lacks, and can choose the wrong order."], "caution": "The crystal's structure or ground state is in some doubt; see the notes after the results.", "values": {"mean_charges_e": {"Fe": 0.33, "Sb": 0.15, "As": -0.27}, "charges_of_unlike_sites_e": {"Fe1": 0.29, "Fe2": 0.37, "As1": -0.33, "As2": -0.26, "As3": -0.23}, "mean_basin_volumes_Å3": {"Fe": 11.5, "Sb": 21.9, "As": 19.3}}, "structure": {"cell": {"a": 5.26, "b": 3.178, "c": 6.168, "beta": 90.99}, "sites": [["Fe", "1a", 0, 0, 0], ["Fe", "1b", 0.4694, 0.5, 0.5182], ["Sb", "1a", 0.8109, 0, 0.3695], ["As", "1a", 0.1839, 0, 0.6618], ["As", "1b", 0.3071, 0.5, 0.1337], ["As", "1b", 0.6845, 0.5, 0.8793]], "relaxed_in": "r²SCAN", "starting_structure": "a calculated one from the Open Quantum Materials Database"}, "ground_state": {"method": "r²SCAN", "program": "our DFT code", "energy_above_hull_meV_per_atom": 61, "magnetic_order": "ferrimagnetic", "kind_of_order_is_decided_in_this_method": false}, "notes_on_the_results": {"notes": ["The remaining notes are on the crystal's structure and ground state.", "The magnetic order is undecided, since the lowest states are too close to rank with confidence."]}, "run_times": {"this_property": ["Our DFT code, r²SCAN single point with Bader charges (6 atoms, 864 k-points, spin-polarised): 72 s on 16 vCPUs (AMD EPYC)."]}}